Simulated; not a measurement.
{"material": "A free film of antipolar orthorhombic (Pbca) ZrO2 with (001) faces, 6 layers of cations thick, at its crystal's own lattice, bare, doped with 1 × (1 Si for Zr) in the cell", "series": ["A free film of ZrO2, 6 layers of cations thick, with 4 in each, at its crystal's own lattice, doped with 1 × (1 Si for Zr) in the cell. What changes is the phase and its face.", "A free film of a compound in the phase antipolar orthorhombic (Pbca) with (001) faces, 6 layers of cations thick, at its crystal's own lattice, bare, doped with 1 × (1 Si for the host's cation) in the cell. What changes is the compound.", "A free film of antipolar orthorhombic (Pbca) ZrO2 with (001) faces, 6 layers of cations thick, at its crystal's own lattice, bare, doped with 1 × (a dopant's neutral group) in the cell. What changes is the dopant."], "method": "Plane-wave PAW DFT in VASP 6.6.1, with static nuclei and a 600 eV cutoff, on a neutral periodic film of Zr23SiO48 with 14 Å of vacuum and a dipole correction. It was cut from the crystal's r²SCAN+rVV10 structure (indexed on a cell of 10.068, 5.263 and 5.085 Å at 90.0°, 90.0° and 90.0°), with a face of 5.263 × 10.068 Å at 90.0°. Energies are on a 2×1 k-mesh that is shifted off Γ. Levels are on a 2×2 one with Γ, which can miss a band's edge, and so are HSE06's energies, as differences from r²SCAN+rVV10's. One-shot HSE06 is HSE06's energy and levels on r²SCAN+rVV10's orbitals, without self-consistency. There is no vibrational energy, substrate or electrode. The cell has 24 cation sites, 4 in each layer, so the dopants aren't dilute. At each depth the learned potential PET-MAD, with an electrostatic term of ours, searched their sites and surroundings, from the undoped film's r²SCAN+rVV10 structure. Both faces are grooved, as each outer plane has only half of its cations, in ridges. The layers here are equal groups of cations in order of height, so the top one is the ridge and half of the plane under it, and the second has the rest of that plane and half of the next. The middle has that one's other half, so a dopant there can lie as near a face as one in the second layer. Depths count from halfway up the ridge. The dopants stay in the named layers of cations, or for an anion beside them, and anything that only balances their charge may lie about a layer further. The middle is only 2 layers under a face's, so it isn't the bulk. It is both central layers, which dopants may share, so the sign of the vacuum's step there can depend on which the search took. r²SCAN+rVV10 relaxed the lowest few, with every atom free and steps from PET-MAD, and the other functionals' values are single points on the lowest that keeps the phase, or failing that the lowest. For the solution energy the undoped film takes up 1 cation of α-cristobalite and gives off 1 cation of monoclinic ZrO2. By our own mark, a doped film keeps its phase if the bonds of the half of its cations that lie furthest from the dopants are, as vectors, within 0.16 Å of the undoped film's on average.", "known_errors": ["r²SCAN+rVV10's segregation energies, against 4 estimated from annealed surfaces (Y in ZrO2 and Al2O3, Ca in MgO and Mg in Al2O3): 143% off on average (our mark is 50%), and 3 are too large in size; 4 of 4 have the right sign. This missed our marks. Their trends across dopants, and the solution energies, are unchecked.", "The crystals' ionisation energies in HSE06, one-shot or self-consistent, against 9 from photoemission on oxides and GaN: 7% off on average (our mark is 10%), and 3 are too large in size; the changes between them are 71% off (mark 50%), and 24 of 27 go the right way. This missed our marks.", "A search with twice the effort, from another seed, found a lower form, by over 0.05 eV a cell, in 3 of 35 of the dopants' depths that keep their phase. The largest gain was 1.05 eV a cell, or 70% of their mean solution energy.", "In PBEsol, Quantum ESPRESSO's energies for each area differ from VASP's by 1.1% on average, in 82 of our bare films.", "On average over the 319 of our bare ZrO2 films that had both, one-shot HSE06 differs from self-consistent HSE06 by 0.2% in the energy for each area, +0.05 eV (+0.6%) in the ionisation energy and +0.12 eV (+2.4%) in the gap.", "A dopant's own empty level may be further off. One-shot gaps are wider than self-consistent ones by 10% in TiO2, 32% in CeO2, and within 5% of them in our other compounds that had both.", "A doped film often has several nearly tied forms, and which is lowest can change the vacuum's step by 1 eV, or as much as its whole size."], "doubts": ["Some of these results are doubtful; see the notes after them."], "thickness_at_the_crystal's_density_nm": 1.53, "segregation_energy_eV_per_Si": {"about": "The film's energy with the dopants there, over that with them in its middle.", "in the top layer": {"r²SCAN+rVV10": -2.349, "r²SCAN": -2.117, "PBEsol": -2.07, "LDA": -2.401, "one-shot HSE06": -1.932, "methods_agree_on_the_sign": "yes"}, "in the second layer": {"r²SCAN+rVV10": -1.486, "r²SCAN": -1.254, "PBEsol": -1.428, "LDA": -1.722, "one-shot HSE06": -1.15, "methods_agree_on_the_sign": "yes"}}, "about_the_edges": "Against the vacuum beside each face. The film's own edges are its last filled and first empty levels, wherever in the film they lie.", "the_undoped_film's_own_edges_eV": {"r²SCAN+rVV10": {"top": {"ionisation_energy": 7.11, "electron_affinity": 3.35}, "bottom": {"ionisation_energy": 7.11, "electron_affinity": 3.35}, "gap": 3.77}, "one-shot HSE06": {"top": {"ionisation_energy": 7.86, "electron_affinity": 2.93}, "bottom": {"ionisation_energy": 7.86, "electron_affinity": 2.93}, "gap": 4.94}}, "about_the_sites": "Coordinations are Hoppe's effective ones, with their weighted bond lengths, and charges are Bader's.", "with_the_dopants": {"in the top layer": {"search": "PET-MAD relaxed 175 starts, of which 0 left the phase, and r²SCAN+rVV10 relaxed 1. Of PET-MAD's starts, 1 came from the forms that like dopants or hosts take.", "r²SCAN+rVV10_change_in_the_bonds_far_from_them_A": 0.01, "that_change_in_each_layer_from_the_top_A": [0.4, 0.21, 0.06, 0.03, 0.01, 0.0], "solution_energy_eV_per_Si": {"r²SCAN+rVV10": -0.252, "r²SCAN": -0.027, "PBEsol": -0.157, "LDA": -0.438, "one-shot HSE06": 0.155, "methods_agree_on_the_sign": "no"}, "change_from_the_undoped_film_in_the_top's_vacuum_over_the_bottom's_eV": {"r²SCAN+rVV10": -1.35, "r²SCAN": -1.36, "PBEsol": -1.25, "LDA": -1.26}, "the_film's_own_edges_eV": {"r²SCAN+rVV10": {"top": {"ionisation_energy": 5.77, "electron_affinity": 1.99}, "bottom": {"ionisation_energy": 7.12, "electron_affinity": 3.34}, "gap": 3.78}, "one-shot HSE06": {"top": {"ionisation_energy": 6.51, "electron_affinity": 1.57}, "bottom": {"ionisation_energy": 7.87, "electron_affinity": 2.92}, "gap": 4.95}}, "r²SCAN+rVV10_sites": [{"what": "Si", "depth_under_the_top_layer_A": -0.73, "coordination": 4.9, "bond_A": 1.728, "bader_charge_e": 3.21}]}, "in the second layer": {"search": "PET-MAD relaxed 199 starts, of which 0 left the phase, and r²SCAN+rVV10 relaxed 3. Of PET-MAD's starts, 1 came from the forms that like dopants or hosts take. The others ended +0.19 and +0.32 eV from this one.", "r²SCAN+rVV10_change_in_the_bonds_far_from_them_A": 0.03, "that_change_in_each_layer_from_the_top_A": [0.69, 0.43, 0.13, 0.06, 0.02, 0.01], "solution_energy_eV_per_Si": {"r²SCAN+rVV10": 0.611, "r²SCAN": 0.836, "PBEsol": 0.485, "LDA": 0.241, "one-shot HSE06": 0.936, "methods_agree_on_the_sign": "yes"}, "change_from_the_undoped_film_in_the_top's_vacuum_over_the_bottom's_eV": {"r²SCAN+rVV10": -0.37, "r²SCAN": -0.37, "PBEsol": -0.33, "LDA": -0.34}, "the_film's_own_edges_eV": {"r²SCAN+rVV10": {"top": {"ionisation_energy": 6.75, "electron_affinity": 2.94}, "bottom": {"ionisation_energy": 7.13, "electron_affinity": 3.32}, "gap": 3.81}, "one-shot HSE06": {"top": {"ionisation_energy": 7.5, "electron_affinity": 2.53}, "bottom": {"ionisation_energy": 7.88, "electron_affinity": 2.9}, "gap": 4.97}}, "r²SCAN+rVV10_sites": [{"what": "Si", "depth_under_the_top_layer_A": 1.49, "coordination": 5.7, "bond_A": 1.788, "bader_charge_e": 3.24}]}, "in the middle": {"search": "PET-MAD relaxed 179 starts, of which 1 left the phase, and r²SCAN+rVV10 relaxed 4. Of PET-MAD's starts, 5 came from the forms that like dopants or hosts take. The others ended -0.58 (out of the phase), +0.01 and +0.09 eV from this one.", "r²SCAN+rVV10_change_in_the_bonds_far_from_them_A": 0.03, "that_change_in_each_layer_from_the_top_A": [0.07, 0.2, 0.34, 0.1, 0.03, 0.01], "solution_energy_eV_per_Si": {"r²SCAN+rVV10": 2.097, "r²SCAN": 2.09, "PBEsol": 1.913, "LDA": 1.963, "one-shot HSE06": 2.086, "methods_agree_on_the_sign": "yes"}, "change_from_the_undoped_film_in_the_top's_vacuum_over_the_bottom's_eV": {"r²SCAN+rVV10": 0.03, "r²SCAN": 0.03, "PBEsol": 0.03, "LDA": 0.03}, "the_film's_own_edges_eV": {"r²SCAN+rVV10": {"top": {"ionisation_energy": 7.15, "electron_affinity": 3.41}, "bottom": {"ionisation_energy": 7.12, "electron_affinity": 3.38}, "gap": 3.73}, "one-shot HSE06": {"top": {"ionisation_energy": 7.9, "electron_affinity": 2.99}, "bottom": {"ionisation_energy": 7.86, "electron_affinity": 2.96}, "gap": 4.91}}, "r²SCAN+rVV10_sites": [{"what": "Si", "depth_under_the_top_layer_A": 4.13, "coordination": 4.0, "bond_A": 1.653, "bader_charge_e": 3.19}]}}, "r²SCAN+rVV10_structure_with_the_dopants_in_the_top_layer": {"cell_A": [[5.263, 0.0, 0.0], [0.0, 10.068, 0.0], [0.0, 0.0, 29.7]], "fractional_positions": {"O": "0.3680 0.7424 0.7642; 0.8171 0.8067 0.7610; 0.2337 0.4820 0.7273; 0.7496 0.5254 0.7267; 0.2714 0.9629 0.7266; 0.7105 0.0124 0.7265; 0.1067 0.7069 0.6894; 0.5983 0.7979 0.6869; 0.1232 0.2091 0.6701; 0.6269 0.2927 0.6672; 0.2453 0.4742 0.6403; 0.7651 0.5232 0.6403; 0.2630 0.9804 0.6403; 0.7479 0.0281 0.6402; 0.8962 0.8015 0.6124; 0.3942 0.6983 0.6115; 0.3832 0.2077 0.5802; 0.8836 0.2919 0.5793; 0.2453 0.9772 0.5554; 0.7463 0.5222 0.5553; 0.7662 0.0241 0.5549; 0.2674 0.4751 0.5547; 0.6247 0.7932 0.5308; 0.1236 0.7059 0.5302; 0.1294 0.2085 0.4935; 0.6291 0.2904 0.4935; 0.2676 0.9763 0.4702; 0.7674 0.5231 0.4701; 0.7450 0.0224 0.4694; 0.2453 0.4769 0.4693; 0.8823 0.7915 0.4461; 0.3826 0.7081 0.4461; 0.8851 0.2937 0.4075; 0.3849 0.2056 0.4075; 0.7419 0.5245 0.3852; 0.2418 0.9749 0.3851; 0.7679 0.0223 0.3839; 0.2678 0.4771 0.3839; 0.1158 0.7078 0.3591; 0.6157 0.7917 0.3590; 0.7004 0.2540 0.3194; 0.2004 0.2453 0.3193; 0.7117 0.5123 0.2994; 0.2117 0.9870 0.2994; 0.2318 0.4979 0.2961; 0.7318 0.0016 0.2961; 0.7887 0.2912 0.2358; 0.2887 0.2081 0.2358", "Zr": "0.0349 0.6488 0.7534; 0.9737 0.9000 0.6844; 0.4722 0.5993 0.6835; 0.9732 0.3937 0.6833; 0.4718 0.1122 0.6816; 0.5408 0.3844 0.5979; 0.5418 0.8780 0.5977; 0.0375 0.1150 0.5977; 0.0406 0.6220 0.5966; 0.4729 0.1124 0.5131; 0.9733 0.3866 0.5129; 0.4723 0.6147 0.5119; 0.9716 0.8849 0.5118; 0.0412 0.1211 0.4280; 0.5411 0.3782 0.4280; 0.0391 0.6164 0.4265; 0.5390 0.8832 0.4265; 0.4671 0.6098 0.3418; 0.9672 0.8896 0.3417; 0.4692 0.0884 0.3385; 0.9692 0.4109 0.3385; 0.4769 0.3462 0.2689; 0.9769 0.1531 0.2688", "Si": "0.5337 0.8646 0.7388"}}, "notes_on_the_results": {"doubts": ["With the host's own atoms put back, the film with the dopants in the second layer relaxes in PET-MAD to 1.24 eV over the undoped film, so its values probably include a lasting rearrangement of the host.", "The film with the dopants in the middle is only metastable. Another, in which the bonds far from them change by 0.44 Å, lies 0.58 eV a cell lower in r²SCAN+rVV10. No barrier towards the lower film was calculated, so this one may only rest on a shoulder on the way there.", "The undoped film may have such a lower form too, whether or not its own record has found one, so this doesn't show that the dopants cause it."]}, "run_times": ["a crystal's r²SCAN+rVV10 relaxation in VASP, with steps from PET-MAD, 2 runs (12 to 24 atoms): 274 to 554 s each on 16 vCPUs (AMD EPYC).", "a search of the faces with the learned potential PET-MAD, 6 runs (72 atoms): 166 to 593 s each on 16 vCPUs (AMD EPYC, Intel Xeon).", "a film's r²SCAN+rVV10 relaxation in VASP, with steps from PET-MAD, 15 runs (72 atoms): 448 to 1,526 s each on 16 vCPUs (AMD EPYC, Intel Xeon).", "relaxations with the learned potential PET-MAD, 4 runs (72 atoms): 52 to 106 s each on 8 vCPUs (AMD EPYC, Intel Xeon).", "a search of the dopants' sites with the learned potential PET-MAD, 6 runs (72 atoms): 138 to 173 s each on 32 vCPUs (AMD EPYC, Intel Xeon).", "a search of the dopants' sites with the learned potential PET-MAD, 3 runs (72 atoms): 23 to 64 s each on 8 vCPUs (Intel Xeon).", "a film's single points in VASP, in r²SCAN+rVV10, r²SCAN, PBEsol and the LDA, with Bader's charges by critic2, 4 runs (72 atoms): 1,690 to 2,460 s each on 16 vCPUs (AMD EPYC, Intel Xeon).", "a film's one-shot HSE06 single point in VASP, after one in r²SCAN+rVV10, 4 runs (72 atoms): 1,165 to 1,897 s each on 32 vCPUs (AMD EPYC, Intel Xeon).", "a crystal's single points in VASP, in r²SCAN+rVV10, r²SCAN, PBEsol and the LDA, with Bader's charges by critic2, 2 runs (12 to 24 atoms): 203 to 323 s each on 8 vCPUs (AMD EPYC, Intel Xeon).", "a crystal's one-shot HSE06 single point in VASP, after one in r²SCAN+rVV10 (24 atoms): 269 s on 16 vCPUs (AMD EPYC).", "a crystal's r²SCAN+rVV10 relaxation in VASP, with steps from PET-MAD (12 atoms): 447 s on 8 vCPUs (AMD EPYC).", "a crystal's one-shot HSE06 single point in VASP, after one in r²SCAN+rVV10, 2 runs (12 atoms): 104 to 197 s each on 8 vCPUs (AMD EPYC).", "a crystal's single points in VASP, in r²SCAN+rVV10, r²SCAN, PBEsol and the LDA, with Bader's charges by critic2 (12 atoms): 179 s on 16 vCPUs (AMD EPYC)."]}